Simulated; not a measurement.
{"formula": "Sr3LaCo4O12", "space_group": "Pm", "property": "band gap", "method": {"name": "HSE06, without phonons or spin–orbit coupling", "program": "dft", "known_error": "In our tests on 44 magnetic insulators of 3d metals, HSE06 missed the measured gap, mostly an edge of absorption, by 0.7 eV on average, and was usually too wide."}, "notes": ["Whether the gap is direct is judged in the zone of the magnetic cell, which is twice as large as the crystal's primitive cell and folds its bands.", "The remaining notes are on the crystal's structure and ground state.", "r²SCAN+U can choose the wrong magnetic order, or give one to a crystal that really has none."], "caution": "Some of these results are doubtful; see the notes after them.", "structure": {"cell": {"a": 4.845, "b": 5.393, "c": 9.211, "beta": 89.98}, "sites": [["Sr", "1a", 0, 0, 0], ["Sr", "1a", 0.4898, 0, 0.6579], ["Sr", "1b", 0.5016, 0.5, 0.1615], ["La", "1b", -0.0071, 0.5, 0.4832], ["Co", "1a", 0.3465, 0, 0.3293], ["Co", "1a", 0.8449, 0, 0.3284], ["Co", "1b", 0.1407, 0.5, 0.8234], ["Co", "1b", 0.6408, 0.5, 0.8226], ["O", "1a", 0.0922, 0, 0.487], ["O", "1a", 0.6024, 0, 0.1715], ["O", "1b", 0.373, 0.5, 0.6664], ["O", "1b", 0.8982, 0.5, 0.9757], ["O", "2c", 0.0938, 0.2357, 0.253], ["O", "2c", 0.3942, 0.2727, 0.9003], ["O", "2c", 0.605, 0.2364, 0.4087], ["O", "2c", 0.8834, 0.2739, 0.743]], "relaxed_in": "r²SCAN+U (U = 2.3 eV on Co)", "starting_structure": "a guess, made by putting other elements into another crystal's structure, and relaxing or resizing it with learned potentials"}, "values": {"band_gap_eV": 2.14, "gap_type": "indirect, but nearly direct", "least_direct_gap_eV": 2.15, "sizes_of_the_largest_moments_within_atomic_spheres_μB": {"Co": 0.98, "O": 0.1}}, "ground_state": {"method": "r²SCAN+U", "program": "dft", "energy_above_hull_meV_per_atom": 14, "band_gap_eV": 0.92, "magnetic_order": "antiferromagnetic", "kind_of_order_is_decided_in_this_method": false}, "notes_on_the_results": {"notes": ["Those differ slightly, which adds to the error of any difference between the runs, and can by itself fail a check.", "HSE06's result is from a start with the d or f orbitals filled another way.", "From the usual start a spin shrank or turned over, and the run ended 2 meV per atom higher, with no atom moved.", "The remaining notes are on the crystal's structure and ground state.", "The magnetic order is undecided, since the lowest states are too close to rank with confidence.", "The gap depends on the order: in r²SCAN+U and on the same k-points, another state, with a net moment of 1.0 μB per formula unit, has a gap that is 0.11 eV narrower."]}, "run_times": {"this_property": ["HSE06 single point with band energies (40 atoms, 20 k-points, bands at 6 k-points, spin-polarised): 99 min on 32 vCPUs (Intel Xeon).", "PBEsol+U single point, 2 runs (40 atoms, 6 k-points, spin-polarised): 23 to 52 s each on 4 vCPUs (Intel Xeon).", "PBEsol+U search for the lowest filling of the orbitals (40 atoms, 6 k-points, spin-polarised, light settings): 7.3 min on 16 vCPUs (Intel Xeon).", "HSE06 single point with band energies (40 atoms, 20 k-points, bands at 6 k-points, spin-polarised): 9.4 min on 32 vCPUs (Intel Xeon).", "Together these used 60 vCPU-hours."]}}